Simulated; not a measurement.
{"material": "amorphous SiO₂/largely crystalline HfO₂ with an oxide layer of 50% Nb and 50% Sc", "family": "dipole layers between amorphous silica and largely crystalline hafnia", "design": {"dopant": "Sc", "codopant": "Nb", "share": 50}, "added_cations_1e14_per_cm2": {"Nb": 3.63, "Sc": 3.63}, "method": "Learned potentials made this structure. NEP89 quenched the two films, and PET-MAD relaxed them, and then, with every mass set to 25 u, melted the middle of the stack at 5000 K, held it at 3200 K for 4.5 ps, cooled it to 1400 K in 9 ps and then to 100 K, and relaxed it. r²SCAN at 500 eV (PAW, Γ point, dipole correction) then relaxed it for up to 12 steps, towards 0.12 eV/Å. Atoms tagged 0 stayed where the potentials put them, and those tagged 2 moved as one body. The undoped stacks' and crystalline oxides' values were calculated beforehand in the DFT code, with the same PAW files. A threshold shift is the vacuum step of a blank, which is the same stack with a layer of HfO₂, less this stack's.", "check_against_measurements": "This method missed its check: for six elements, differences between mean shifts were 0.32 V off, where 0.25 was allowed and predicting no change gives 0.44. That supports a large change's direction, and not its size. The other quantities are unchecked. No measured shift was compared for Nb. Measured with Sc alone, in other stacks: −0.05 V for a whole film of its oxide, with fixed charge taken out (Adachi et al., ECS Transactions 11(4), 157, 2007).", "limits": "There is no silicon channel, gate metal or fixed charge, and the layer was put at the interface by hand. The potentials have no explicit long-range electrostatics. PET-MAD's energies favour large dipoles more than r²SCAN's do, so it probably exaggerates differences between layers. The slab's free faces can set its gap. The melt's height is fixed by an assumed volume for each oxide, which the added thickness mostly repeats.", "note": "This is one small glass. Its step scatters from glass to glass by 0.6 to 1.2 V, depending on the layer, so only the mean of many is a prediction. A state's shares are as the DFT code divides it among the atoms, and another division would give other shares.", "zero_of_the_shifts": "The blank only adds HfO₂ to HfO₂, which should shift nothing, yet its vacuum step lies 0.26 ± 0.05 V from that of the stack with no layer, for an unknown cause. So the zero of these shifts is unsure by about that much, and those from the blank were mostly more negative than the measured ones. This layer's mean shift is negative from the blank and positive from the stack with no layer, so the calculation doesn't show which way it moves a threshold.", "threshold_shift_of_all_cells_V": {"mean": -0.1, "standard_error": 0.065, "cells": 128, "mean_from_the_stack_with_no_layer": 0.164}, "r2SCAN": {"vacuum_step_hafnia_less_silica_eV": -1.681, "slab_gap_eV": 3.692, "highest_filled_state_shares": {"O": 0.95, "Si": 0.0, "Hf": 0.04, "Nb": 0.0, "Sc": 0.0}, "lowest_empty_state_shares": {"O": 0.32, "Si": 0.0, "Hf": 0.11, "Nb": 0.54, "Sc": 0.03}, "threshold_shift_V": -0.243, "largest_force_left_eV_per_angstrom": 0.107, "dopants": {"Nb": {"effective_coordination_number": 4.82, "oxygen_bond_angstrom": 1.92, "share_of_its_oxygens_on_Si": 0.24, "share_of_its_oxygens_on_Hf": 0.52}, "Sc": {"effective_coordination_number": 4.87, "oxygen_bond_angstrom": 2.073, "share_of_its_oxygens_on_Si": 0.27, "share_of_its_oxygens_on_Hf": 0.4}}, "Si_O_Si_bridges": 44, "oxygens_on_one_Si": 8, "O_O_bonds": 0}, "structure_from_the_learned_potentials": {"cell_angstrom": [10.5, 10.5, 29.0], "elements": "O O O O O Si O Si O O O O Si O Si O Si O Si O O O O Si O Si Si Si O Si O O O Si O Si Si O Si Si O O Si O O Si O Si O O O O O O O Si Si O O O O Si O O O O O O Si O O Si O O O O Hf O Hf Hf Hf Hf O O O O O O O Hf O O O O O O Hf O Hf Hf O O O O O O Hf O O O O Hf O Hf O O O Hf O Hf O O O O Hf O O O O O Hf Hf Hf O O Hf Hf O O Hf O Hf Hf Hf O O O O Nb O O Sc O Nb Sc Nb Sc O O O O O O O O Sc Nb O", "tags": "111010001010100110011111111010010001111111010010001100111010000001000010112111222221212221211121221211112122112121212222221122122212111112112112111111111111111111111111", "positions_angstrom": [[4.096, 1.845, 10.207], [2.348, 7.879, 9.836], [0.997, 9.816, 14.154], [7.817, 4.798, 7.845], [0.211, 3.779, 11.949], [1.522, 1.25, 6.094], [5.402, 3.393, 7.588], [4.64, 0.647, 6.225], [9.325, 8.261, 20.039], [2.52, 8.545, 5.274], [3.898, 4.699, 9.597], [1.077, 5.396, 6.575], [4.347, 0.532, 9.276], [9.558, 6.74, 7.806], [8.636, 4.002, 6.689], [9.488, 0.918, 8.966], [1.922, 6.957, 11.083], [3.071, 0.876, 5.98], [10.462, 2.067, 8.448], [1.068, 7.758, 12.25], [9.572, 10.345, 11.464], [7.514, 6.644, 9.593], [9.281, 8.834, 13.529], [8.187, 5.218, 13.335], [7.909, 1.741, 10.881], [7.623, 2.23, 12.427], [0.374, 8.418, 13.596], [1.106, 8.886, 5.992], [5.732, 5.263, 11.229], [4.436, 5.568, 5.593], [0.708, 10.421, 5.531], [0.633, 3.035, 9.563], [4.964, 9.688, 5.592], [10.241, 6.297, 6.387], [1.336, 2.779, 5.489], [6.492, 9.34, 10.836], [4.143, 5.066, 11.147], [7.702, 9.719, 9.797], [8.606, 10.106, 12.77], [8.676, 0.443, 10.242], [1.214, 5.641, 10.457], [9.358, 4.938, 9.89], [2.011, 4.146, 6.121], [6.009, 2.238, 12.571], [1.316, 8.785, 7.618], [4.153, 4.334, 8.073], [8.36, 1.105, 13.412], [5.995, 3.208, 6.064], [0.04, 7.7, 5.609], [4.352, 5.691, 7.214], [7.784, 6.336, 12.232], [9.223, 6.094, 16.618], [7.597, 3.036, 5.958], [9.241, 5.176, 5.719], [2.951, 10.255, 9.091], [0.227, 4.333, 10.462], [6.76, 6.488, 11.015], [9.753, 3.099, 7.43], [5.917, 7.854, 11.017], [5.626, 4.54, 5.199], [3.855, 8.33, 7.513], [4.02, 8.399, 5.883], [4.667, 7.1, 5.147], [5.421, 1.825, 5.46], [1.115, 1.322, 7.639], [5.283, 10.165, 10.234], [2.792, 3.655, 7.474], [5.012, 0.698, 7.81], [2.661, 8.774, 8.535], [3.067, 4.83, 5.079], [3.321, 6.369, 11.703], [8.626, 5.834, 8.775], [2.435, 0.158, 16.246], [3.502, 2.806, 17.377], [2.265, 1.954, 23.92], [5.343, 7.566, 16.784], [3.973, 9.571, 19.896], [5.756, 3.016, 19.719], [7.514, 8.351, 23.493], [2.263, 5.765, 22.397], [0.514, 8.352, 23.495], [0.514, 3.101, 23.495], [7.514, 6.878, 22.105], [9.355, 0.268, 20.267], [0.513, 9.603, 21.91], [2.325, 1.721, 12.822], [0.515, 1.63, 22.105], [5.765, 7.206, 23.919], [0.515, 4.353, 21.912], [7.925, 4.318, 16.392], [9.262, 9.645, 23.866], [1.712, 5.147, 14.201], [4.988, 7.939, 19.519], [0.34, 7.903, 18.052], [9.263, 1.954, 23.918], [7.233, 5.35, 18.097], [4.015, 8.351, 23.496], [7.513, 1.629, 22.104], [4.164, 9.17, 16.519], [5.763, 5.765, 22.397], [9.345, 2.914, 20.154], [0.613, 2.523, 18.209], [2.527, 2.856, 19.791], [8.905, 5.557, 20.25], [2.264, 7.205, 23.921], [2.278, 8.208, 19.761], [5.763, 0.516, 22.394], [9.264, 7.204, 23.92], [5.805, 10.45, 20.291], [2.312, 5.41, 20.261], [4.012, 4.351, 21.914], [0.529, 9.288, 19.755], [7.513, 9.602, 21.909], [2.038, 6.538, 18.5], [4.012, 9.601, 21.912], [2.693, 8.0, 17.019], [2.261, 9.646, 23.869], [2.263, 0.516, 22.395], [0.514, 6.879, 22.106], [9.264, 0.516, 22.394], [5.764, 1.955, 23.919], [5.763, 4.397, 23.871], [9.771, 3.774, 15.627], [0.516, 10.499, 18.057], [7.514, 3.101, 23.495], [4.014, 1.629, 22.106], [6.263, 3.153, 16.204], [4.013, 6.878, 22.109], [7.512, 4.352, 21.912], [2.261, 4.396, 23.872], [7.512, 3.995, 19.781], [9.264, 5.766, 22.396], [7.606, 9.554, 19.719], [8.209, 3.031, 17.98], [4.188, 4.981, 15.248], [2.302, 1.363, 18.237], [4.144, 4.123, 19.8], [9.263, 4.394, 23.868], [2.213, 0.28, 20.132], [9.353, 1.504, 18.599], [5.764, 9.647, 23.868], [0.69, 3.845, 19.861], [9.158, 6.733, 18.646], [4.014, 3.101, 23.496], [3.621, 3.847, 12.077], [8.152, 3.716, 12.694], [7.953, 0.138, 18.139], [4.075, 1.944, 14.597], [4.487, 3.253, 15.835], [3.642, 8.758, 14.697], [7.37, 7.836, 18.593], [2.794, 0.156, 14.138], [0.354, 5.395, 18.694], [5.732, 6.675, 18.417], [2.919, 6.5, 15.185], [0.111, 5.417, 15.393], [1.794, 3.614, 12.957], [9.671, 5.747, 13.752], [4.029, 5.592, 18.285], [1.697, 5.718, 16.59], [0.712, 7.541, 14.96], [7.097, 9.71, 12.302], [7.305, 5.152, 14.673], [4.191, 0.048, 12.631], [5.808, 5.531, 20.234], [1.033, 9.165, 16.411], [4.212, 1.764, 12.139], [4.026, 10.487, 18.126]]}, "structure_after_r2SCAN": {"cell_angstrom": [10.5, 10.5, 29.0], "elements": "O O O O O Si O Si O O O O Si O Si O Si O Si O O O O Si O Si Si Si O Si O O O Si O Si Si O Si Si O O Si O O Si O Si O O O O O O O Si Si O O O O Si O O O O O O Si O O Si O O O O Hf O Hf Hf Hf Hf O O O O O O O Hf O O O O O O Hf O Hf Hf O O O O O O Hf O O O O Hf O Hf O O O Hf O Hf O O O O Hf O O O O O Hf Hf Hf O O Hf Hf O O Hf O Hf Hf Hf O O O O Nb O O Sc O Nb Sc Nb Sc O O O O O O O O Sc Nb O", "tags": "111010001010100110011111111010010001111111010010001100111010000001000010112111222221212221211121221211112122112121212222221122122212111112112112111111111111111111111111", "positions_angstrom": [[4.296, 1.725, 10.29], [2.407, 7.844, 9.827], [1.333, 9.678, 14.304], [7.817, 4.798, 7.845], [0.358, 3.719, 11.924], [1.522, 1.25, 6.094], [5.402, 3.393, 7.588], [4.64, 0.647, 6.225], [9.847, 7.925, 20.133], [2.52, 8.545, 5.274], [3.964, 4.641, 9.616], [1.077, 5.396, 6.575], [4.441, 0.435, 9.302], [9.558, 6.74, 7.806], [8.636, 4.002, 6.689], [9.503, 0.898, 8.948], [2.048, 6.916, 11.088], [3.071, 0.876, 5.98], [10.462, 2.067, 8.448], [1.278, 7.726, 12.303], [9.738, 10.29, 11.436], [7.568, 6.612, 9.687], [9.56, 8.836, 13.567], [8.425, 5.117, 13.427], [8.039, 1.673, 10.928], [7.815, 2.167, 12.476], [0.63, 8.349, 13.679], [1.106, 8.886, 5.992], [5.836, 5.184, 11.275], [4.436, 5.568, 5.593], [0.708, 10.421, 5.531], [0.668, 3.026, 9.543], [4.964, 9.688, 5.592], [10.241, 6.297, 6.387], [1.336, 2.779, 5.489], [6.611, 9.26, 10.898], [4.248, 4.985, 11.16], [7.814, 9.636, 9.848], [8.826, 10.052, 12.778], [8.779, 0.378, 10.254], [1.287, 5.626, 10.481], [9.432, 4.939, 9.862], [2.011, 4.146, 6.121], [6.208, 2.214, 12.666], [1.316, 8.785, 7.618], [4.153, 4.334, 8.073], [8.585, 1.044, 13.438], [5.995, 3.208, 6.064], [0.04, 7.7, 5.609], [4.352, 5.691, 7.214], [7.907, 6.219, 12.35], [9.62, 5.83, 16.712], [7.597, 3.036, 5.958], [9.241, 5.176, 5.719], [2.997, 10.234, 9.131], [0.294, 4.325, 10.452], [6.874, 6.411, 11.14], [9.753, 3.099, 7.43], [6.056, 7.787, 11.218], [5.626, 4.54, 5.199], [3.855, 8.33, 7.513], [4.02, 8.399, 5.883], [4.667, 7.1, 5.147], [5.421, 1.825, 5.46], [1.115, 1.322, 7.639], [5.383, 9.97, 10.168], [2.792, 3.655, 7.474], [5.012, 0.698, 7.81], [2.661, 8.774, 8.535], [3.067, 4.83, 5.079], [3.448, 6.309, 11.681], [8.626, 5.834, 8.775], [2.921, -0.098, 16.32], [3.99, 2.505, 17.448], [2.785, 1.565, 24.0], [5.824, 7.346, 16.899], [4.486, 9.222, 19.969], [6.25, 2.674, 19.776], [8.034, 7.963, 23.573], [2.783, 5.377, 22.478], [1.034, 7.964, 23.576], [1.035, 2.712, 23.575], [8.035, 6.49, 22.185], [9.881, -0.063, 20.345], [1.034, 9.214, 21.991], [2.564, 1.582, 12.935], [1.035, 1.241, 22.185], [6.285, 6.818, 23.999], [1.035, 3.964, 21.992], [8.355, 4.029, 16.446], [9.782, 9.257, 23.946], [2.016, 5.05, 14.144], [5.434, 7.542, 19.667], [0.825, 7.61, 18.119], [9.783, 1.565, 23.999], [7.662, 5.016, 18.164], [4.535, 7.963, 23.576], [8.033, 1.24, 22.185], [4.613, 8.91, 16.527], [6.284, 5.376, 22.477], [9.834, 2.58, 20.21], [1.117, 2.218, 18.282], [3.032, 2.523, 19.869], [9.419, 5.201, 20.311], [2.784, 6.816, 24.001], [2.778, 7.868, 19.783], [6.283, 0.127, 22.474], [9.784, 6.816, 24.0], [6.325, 10.077, 20.359], [2.822, 5.067, 20.316], [4.532, 3.962, 21.994], [1.044, 8.963, 19.83], [8.034, 9.214, 21.989], [2.54, 6.228, 18.513], [4.532, 9.213, 21.992], [3.151, 7.718, 17.018], [2.782, 9.258, 23.949], [2.783, 0.128, 22.476], [1.034, 6.491, 22.186], [9.784, 0.128, 22.474], [6.284, 1.567, 24.0], [6.283, 4.008, 23.951], [10.185, 3.593, 15.561], [1.036, 10.201, 18.141], [8.034, 2.712, 23.576], [4.534, 1.24, 22.186], [6.668, 2.902, 16.191], [4.534, 6.489, 22.189], [8.032, 3.964, 21.992], [2.781, 4.007, 23.952], [7.991, 3.664, 19.841], [9.784, 5.377, 22.476], [8.14, 9.227, 19.804], [8.696, 2.712, 18.005], [4.53, 4.786, 15.32], [2.817, 1.05, 18.319], [4.645, 3.8, 19.869], [9.784, 4.006, 23.948], [2.73, -0.072, 20.224], [9.86, 1.199, 18.671], [6.284, 9.258, 23.948], [1.197, 3.529, 19.927], [9.667, 6.42, 18.742], [4.534, 2.712, 23.576], [3.735, 3.759, 12.09], [8.372, 3.642, 12.738], [8.502, -0.211, 18.213], [4.377, 1.79, 14.641], [4.878, 3.053, 15.884], [4.015, 8.538, 14.714], [7.857, 7.498, 18.728], [3.151, -0.013, 14.21], [0.87, 5.09, 18.758], [6.204, 6.384, 18.48], [3.289, 6.302, 15.143], [0.45, 5.288, 15.39], [1.908, 3.452, 12.969], [9.922, 5.655, 13.787], [4.519, 5.265, 18.322], [2.054, 5.526, 16.563], [0.944, 7.411, 15.012], [7.302, 9.664, 12.334], [7.639, 4.991, 14.82], [4.479, -0.045, 12.634], [6.314, 5.174, 20.314], [1.477, 8.915, 16.496], [4.426, 1.695, 12.213], [4.51, 10.138, 18.198]]}, "run_times": ["melt and quench of 2 cells with the learned potential PET-MAD, 64 runs (168 atoms): 2,104 to 5,550 s each on 4 vCPUs (AMD EPYC, Intel Xeon).", "r²SCAN relaxation, 128 runs (168 atoms): 101 to 1,248 s each on 16 vCPUs (AMD EPYC, Intel Xeon).", "HSE06 single point, 4 runs (168 atoms): 422 to 907 s each on 16 vCPUs (AMD EPYC, Intel Xeon)."]}